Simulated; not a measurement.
{"formula": "Bi2Mo3O12", "space_group": "P2_1/c", "property": "each d shell's own U and V, and the gap and moments with them", "method": {"name": "linear response for U and V, starting from the crystal as relaxed in r²SCAN", "program": "dft", "settings": {"element": "Mo"}, "run_in": "PBEsol+U+V", "as_run": ["The DFT code calculated U and V by linear response in PBEsol, without spin and with no atom moved, and repeated that until they were self-consistent."], "by_quantity": ["band gap: PBEsol with its own U and V"], "in_general": "U, the repulsion within a d shell, and V, that with the ligands' p shells, come from their occupations' response to shifted levels, self-consistently in PBEsol, on the ground state's structure and magnetic order. A U belongs to its functional and orbitals, here the 2+ ions'. Gaps missed measured ones by 0.7 eV on average. A 3d oxide's valence top can be falsely O p, as in LiCoO₂. The DFT code calculates the states, their responses and each U and V. Our own scripts take means, gaps and orbitals' shares from its outputs, and the middle of any V that it gives only as a range.", "caveats": ["U and V are calculated, but the orbitals on which they act were chosen here partly for giving gaps nearer to some measured ones, perhaps including this crystal's."]}, "notes": ["The DFT code calculated U and V by linear response in PBEsol, without spin and with no atom moved, and repeated that until they were self-consistent."], "values": {"mean_U_by_linear_response_in_eV": 4.48, "mean_V_to_the_ligands_by_linear_response_in_eV": 1.15, "band_gap_by_PBEsol+U+V_in_eV": 3.13, "largest_moment_of_an_atom_by_PBEsol+U+V_in_μB": 0, "d_share_of_the_valence-band_top_by_PBEsol+U+V_in_%": 2}, "structure": {"cell": {"a": 7.709, "b": 11.463, "c": 11.951, "beta": 114.61}, "sites": [["Bi", "4e", 0.09, 0.1294, 0.4181], ["Bi", "4e", 0.2634, 0.6329, 0.7562], ["Mo", "4e", 0.0435, 0.6139, 0.4191], ["Mo", "4e", 0.2601, 0.1321, 0.8006], ["Mo", "4e", 0.4241, 0.6501, 0.1073], ["O", "4e", 0.0444, 0.2087, 0.8007], ["O", "4e", 0.0606, 0.0542, 0.2394], ["O", "4e", 0.1276, 0.2108, 0.0783], ["O", "4e", 0.1345, 0.5493, 0.5777], ["O", "4e", 0.1564, 0.0584, 0.6603], ["O", "4e", 0.2219, 0.6962, 0.1489], ["O", "4e", 0.2319, 0.7043, 0.4328], ["O", "4e", 0.2962, 0.5606, 0.9791], ["O", "4e", 0.3035, 0.0289, 0.9111], ["O", "4e", 0.3754, 0.2069, 0.4284], ["O", "4e", 0.4568, 0.0503, 0.2799], ["O", "4e", 0.4881, 0.185, 0.7973]], "relaxed_in": "r²SCAN", "starting_structure": "a calculated one from the Materials Project"}, "notes_on_the_results": {"notes": ["U: Mo1 4.45, Mo2 4.38 and Mo3 4.59 eV. V: Mo–O 1.21 eV at 1.70 Å and 0.72 eV at 2.60 Å, with 0.77 to 1.33 eV at lengths between.", "Raising the d levels of one Mo atom drives electrons out of its shell at 0.459 per eV with the potential held, and at 0.160 once the other electrons have responded, on average over the Mo atoms. U is roughly the difference of those two rates' reciprocals.", "Occupations of the natural d orbitals, out of 1: Mo1, 3.82 electrons, 0.41 × 2, 0.37 × 3 of each spin; Mo2, 3.84 electrons, 0.42, 0.40, 0.37 × 2, 0.35 of each spin; Mo3, 3.80 electrons, 0.40 × 2, 0.36 × 3 of each spin.", "Band gap: U and V give 3.13 eV, the same U alone gives 2.74 eV, and plain PBEsol gives 2.59 eV.", "Within 0.3 eV of the k-mesh's band edges, the valence band is 79% O p and 20% other orbitals, and the conduction band 48% Mo d, 14% O p and 38% other orbitals. Here d is counted on the 2+ ions' orbitals, and the other orbitals are all the rest, such as s bands and the other cations' empty shells."]}, "run_times": {"this_calculation": ["PBEsol+U+V self-consistent Hubbard parameters by DFPT with ground states and bands (68 atoms, 2 k-points, 4-point q-mesh): 31 min on 60 vCPUs (AMD EPYC)."]}}